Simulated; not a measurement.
{"formula": "Ge7Si25", "space_group": "P1", "property": "point defect", "of": {"defect": "Si vacancy", "site": ["Si", "1a", 0.8705, 0.8768, 0.1257]}, "method": {"name": "r²SCAN supercell at one k-point, searched from several starting structures in PBEsol, corrected for its size, and set against HSE06's band edges", "program": "VASP 6.6.1, with our DFT code for the band edges and the permittivity, and pydefect 0.10.1 for the correction", "known_error": "This sort of defect wasn't checked systematically, but donors' levels deeper than 0.1 eV were 0.4 eV from measured ones on average, and anion vacancies' 0.6 eV; formation energies were 0.5 eV off for Schottky and Frenkel pairs, nearly all in halides, and a like calculation of neutral oxygen vacancies was 0.8 eV off."}, "notes": ["Charges from +2 to −4 were calculated, in a supercell of 96 atoms whose images lie 11.0 Å apart. There, at one mean-value k-point, away from Γ, VASP relaxed 26 defect structures with PBEsol, and then, with r²SCAN, the best at each charge that the defect held. A relaxation stops, often at its first step in the second functional, once it is predicted to gain under 4 meV more in the first or 8 meV in the second, and that gain is counted. One that runs out of steps may have up to 50 meV left. The size correction (after Kumagai and Oba) uses a static permittivity of 12.3. Of three sites it is on the one that is lowest at a charge of 0, by 0.32 and 0.59 eV in PBEsol. Its other charges were started only there, and on another site its levels may differ. Of the 25 sites that Si has, only three were calculated."], "caution": "Some of these results are doubtful; see the notes after them.", "structure": {"cell": {"a": 6.721, "b": 6.722, "c": 15.523, "alpha": 90, "beta": 90, "gamma": 70.53}, "sites": [["Ge", "1a", 0, 0, 0], ["Ge", "1a", 0.0003, 0.5004, 0.1248], ["Ge", "1a", 0.3725, 0.873, 0.7513], ["Ge", "1a", 0.3789, 0.8723, 0.2521], ["Ge", "1a", 0.8712, 0.3775, 0.2544], ["Ge", "1a", 0.8729, 0.3722, 0.751], ["Ge", "1a", 0.9951, 0.9949, 0.2534], ["Si", "1a", -0.0001, 0.4999, 0.3804], ["Si", "1a", -0.0005, 0.4994, 0.625], ["Si", "1a", -0.0003, 0.4998, 0.8767], ["Si", "1a", 0.3733, 0.3736, 0.3782], ["Si", "1a", 0.373, 0.3732, 0.6259], ["Si", "1a", 0.3732, 0.3735, 0.8771], ["Si", "1a", 0.3729, 0.8734, 0.5022], ["Si", "1a", 0.3786, 0.8727, 0.0012], ["Si", "1a", 0.3792, 0.3729, 0.1258], ["Si", "1a", 0.4953, 0.4953, 0.2525], ["Si", "1a", 0.4949, 0.4948, 0.7514], ["Si", "1a", 0.5003, 0.0002, 0.1249], ["Si", "1a", 0.4998, -0.0002, 0.3795], ["Si", "1a", 0.4995, -0.0004, 0.625], ["Si", "1a", 0.4999, -0.0003, 0.8775], ["Si", "1a", 0.5, 0.4998, 0.0009], ["Si", "1a", 0.4995, 0.4995, 0.5021], ["Si", "1a", 0.8705, 0.8768, 0.1257], ["Si", "1a", 0.8716, 0.3773, 0.9991], ["Si", "1a", 0.8722, 0.8719, 0.3808], ["Si", "1a", 0.8722, 0.8718, 0.8747], ["Si", "1a", 0.8733, 0.3726, 0.5026], ["Si", "1a", 0.8728, 0.8726, 0.6259], ["Si", "1a", 0.9948, 0.9947, 0.7506], ["Si", "1a", 0.9995, 0.9994, 0.503]], "relaxed_in": "r²SCAN", "starting_structure": "a calculated one from the Open Quantum Materials Database"}, "values": {"host_band_gap_eV": 1.06, "stable_charges": [0, -1, -2], "further_charges_may_be_stable": true, "transition_levels": [{"charges": "0/-1", "above_valence_band_eV": null, "below_conduction_band_eV": null}, {"charges": "-1/-2", "above_valence_band_eV": 0.89, "below_conduction_band_eV": 0.18}], "formation_energy_with_fermi_level_at_valence_band_top_eV": {"0": null, "-1": 3.88, "-2": 4.76, "-3": 6.17}, "formation_energy_with_fermi_level_in_mid_gap_eV": 3.35, "growth_for_these_energies": {"favours_the_defect": "most", "chemical_potentials_from_elements_at_0_K_eV": {"Si": 0.0}, "in_equilibrium_with": ["the phases into which the crystal would decompose, in its place", "elemental Ge"]}, "unpaired_electrons": {"0": 0, "-1": 1, "-2": 0}, "capture_of_a_carrier": {"charge_before": -2, "captures": "hole", "zero_phonon_line_eV": 0.88, "relaxation_energy_eV": 0.19, "mean_phonon_energy_meV": 19, "huang_rhys_factor": 9.6, "classical_barrier_to_nonradiative_capture_eV": 0.66, "emission_peak_if_radiative_eV": 0.7, "emission_width_at_300_K_eV": 0.24}}, "ground_state": {"method": "r²SCAN", "program": "our DFT code", "energy_above_hull_meV_per_atom": 6, "magnetic_order": "none"}, "notes_on_the_results": {"notes": ["Aligned by the mean electrostatic potential, HSE06's valence-band top lies 0.23 eV below r²SCAN's, and its conduction-band bottom 0.11 eV above r²SCAN's, whose gap is 0.72 eV with the supercell's settings. Unless it is said below, a deep level stays put while those edges move, so its depth changes by that edge's shift.", "At a charge of 0 the hole has a wide orbital made of the band's own states, so that hole's energy is counted from the valence-band top, and moves with it from r²SCAN to HSE06. It isn't clear whether one of its orbitals shifts with a band edge from r²SCAN to HSE06, which leaves its acceptor level (between 0.17 and 0.64 eV above the valence-band top) unsettled.", "At a charge of 0, its nearest Si (at first 2.35 Å away) moves about 0.25 Å inwards, and its 3 nearest Ge (at first 2.39 Å away) move about 0.25 Å inwards. At a charge of −1, with one unpaired electron and 49% of the atoms' spin on two Ge, its nearest Si (at first 2.35 Å away) moves about 0.35 Å inwards, and its 3 nearest Ge (at first 2.39 Å away) move about 0.3 Å inwards. At a charge of −2, its nearest Si (at first 2.35 Å away) moves about 0.55 Å inwards, and its 3 nearest Ge (at first 2.39 Å away) move about 0.4 Å inwards.", "These energies put the crystal 6 meV per atom above its competing phases of other formulas, which is within the functional's error, so it is taken as level with them, which narrows the chemical potentials' range or fixes them.", "At a charge of −2 the defect can capture a hole from the valence-band top, which frees 0.88 eV. The atoms then move, by 4.7 amu^½ Å in mass-weighted distance, and give 0.19 eV to phonons, so the emission peaks at 0.70 eV. By the forces that set off that motion, the phonons' mean energy is 19 meV, and so the Huang–Rhys factor is 9.6. That makes the band 0.14 eV wide at half its height in the cold, and 0.24 eV at 300 K. The two states' parabolas cross 0.66 eV up, which is the classical barrier to capture without light. Any error in HSE06's gap passes into these energies. Stiff modes rule the phonons' mean energy, so the Huang–Rhys factor is a lower bound. In our tests in GaN, this method's emission peaks were 0.15 to 0.9 eV too low.", "That near the conduction-band bottom, and at so high a charge, (−1/−2) may not lie in the gap at all, given the error of the correction for the cell's size.", "These further numbers aren't settled. A state at a charge of +1 isn't counted, since a carrier is too loosely held for this method to be trusted on its energy. If it is counted, then by r²SCAN's own states, at +2, +1, 0, −1, −2, −3 and −4, (+1/0) lies 0.00 eV above the valence-band top. A carrier in a wide orbital is counted from its band edge there, and moves with it from r²SCAN to HSE06. The energy of so spread a hole depends on the cell. At its one k-point, the perfect crystal's highest filled level lies 0.14 eV below the valence-band top.", "These numbers aren't settled, and are only for information. With the Fermi level at the valence-band top, the formation energy came out at 4.49 eV at a charge of +2 and 3.71 eV at 0. Counted from the valence-band top, the runs put the level (0/−1) at 0.17 eV.", "With the Fermi level at the valence-band top, the formation energy is 7.91 eV at a charge of −4. By these runs that charge is never stable, and in a larger cell the defect may not keep it.", "At a charge of −3, where it isn't stable, the last carriers may be the band's own, which only so small a cell holds near the defect.", "The remaining notes are on the crystal's structure and ground state.", "At its size, the gap in r²SCAN is typically 20 to 40% too narrow, by our tests, and can be under half the real one."]}, "run_times": {"this_property": ["Our DFT code, r²SCAN single point (32 atoms, 18 k-points): 12 s on 16 vCPUs (AMD EPYC).", "Our DFT code, HSE06 single point with band energies (32 atoms, 18 k-points, bands at 4 k-points): 5.1 min on 32 vCPUs (AMD EPYC).", "Our DFT code, r²SCAN single point with band energies (32 atoms, 40 k-points, bands at 4 k-points): 24 s on 16 vCPUs (AMD EPYC).", "Our DFT code, r²SCAN DFPT Γ-point phonons, permittivity and Born charges with their ground state (32 atoms, 32 k-points, 147-point k-mesh for the density and further k-points of its own for the field's response): 22 min on 16 vCPUs (AMD EPYC).", "pydefect, finite-size charge corrections, 28 runs: 2 to 3 s each on 4 vCPUs, summing to 58 s.", "Its runs, timed or not, include those on the perfect crystal, and any on an element, but not those behind its hull of competing phases."]}}